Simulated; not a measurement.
{"formula": "C14H18BrNO3S", "space_group": "P-1", "property": "band gap", "method": {"name": "HSE06, without phonons or spin–orbit coupling, but for the values that name the coupling", "program": "dft", "known_error": "In our tests on crystals of molecules or rare-gas atoms, HSE06's gap was 2 to 4.6 eV narrower than our G₀W₀'s and 3.8 narrower than one measured band gap, though 0.3 above one edge of absorption."}, "notes": ["HSE06's band edges were sought on its k-mesh, at points where the ground state's bands lie at or near their edges, and where its own levels pointed to a narrower gap. So a place that symmetry doesn't fix is usually taken from those bands, and is only rough.", "Coordinates of k are in the reciprocal axes of the conventional cell."], "structure": {"cell": {"a": 7.384, "b": 9.741, "c": 10.391, "alpha": 78.21, "beta": 88.72, "gamma": 74.12}, "sites": [["C", "2i", 0.0727, 0.1022, 0.0914], ["C", "2i", 0.0626, 0.6508, 0.0233], ["C", "2i", 0.0903, 0.2243, 0.9999], ["C", "2i", 0.0919, 0.8962, 0.8412], ["C", "2i", 0.1412, 0.6818, 0.513], ["C", "2i", 0.1564, 0.5805, 0.6466], ["C", "2i", 0.2277, 0.6462, 0.9561], ["C", "2i", 0.235, 0.6039, 0.4061], ["C", "2i", 0.238, 0.7928, 0.5449], ["C", "2i", 0.2414, 0.7693, 0.8651], ["C", "2i", 0.2657, 0.2185, 0.924], ["C", "2i", 0.2829, 0.7058, 0.287], ["C", "2i", 0.3101, 0.8808, 0.4273], ["C", "2i", 0.4082, 0.7901, 0.33], ["H", "2i", 0.0539, 0.5554, 0.0956], ["H", "2i", 0.058, 0.6304, 0.7155], ["H", "2i", 0.106, 0.9919, 0.7718], ["H", "2i", 0.1425, 0.4728, 0.6424], ["H", "2i", 0.139, 0.8662, 0.5976], ["H", "2i", 0.1484, 0.5389, 0.3791], ["H", "2i", 0.1895, 0.0039, 0.1091], ["H", "2i", 0.1531, 0.7812, 0.2376], ["H", "2i", 0.1884, 0.9665, 0.3782], ["H", "2i", 0.2534, 0.1805, 0.8332], ["H", "2i", 0.2917, 0.3256, 0.8965], ["H", "2i", 0.3444, 0.5485, 0.9751], ["H", "2i", 0.3661, 0.5256, 0.4499], ["H", "2i", 0.3532, 0.6413, 0.2167], ["H", "2i", 0.3887, 0.1429, 0.9805], ["H", "2i", 0.4015, 0.9373, 0.4625], ["H", "2i", 0.4476, 0.8627, 0.2464], ["H", "2i", 0.4608, 0.2875, 0.625], ["O", "2i", 0.3484, 0.5583, 0.6863], ["O", "2i", 0.4021, 0.3513, 0.1618], ["O", "2i", 0.4561, 0.9036, 0.7149], ["N", "2i", 0.3949, 0.6953, 0.6363], ["S", "2i", 0.4409, 0.7592, 0.769], ["Br", "2i", 0.1255, 0.2173, 0.5379]], "relaxed_in": "r²SCAN+rVV10", "starting_structure": "a measured one from the Crystallography Open Database"}, "values": {"band_gap_eV": 5.03, "gap_type": "direct", "valence_top_at": "near k = (0.11, 0.47, −0.29)", "conduction_bottom_at": "near k = (0.11, 0.47, −0.29)", "least_direct_gap_eV": 5.03, "band_gap_with_spin_orbit_eV": 5.03}, "ground_state": {"method": "r²SCAN+rVV10", "program": "dft", "energy_above_hull_meV_per_atom": 250, "band_gap_eV": 3.98, "magnetic_order": "none"}, "notes_on_the_results": {"notes": ["The valence bands are as high at the zone-boundary point k = (0, 0.5, 0), to within 0.01 eV.", "Spin–orbit coupling doesn't change the gap in r²SCAN on this structure, and so is taken not to change HSE06's.", "The remaining notes are on the crystal's structure and ground state.", "Its volume ends 5% smaller than in the measured structure from which it began. The calculation leaves out thermal and zero-point expansion."]}, "run_times": {"this_property": ["HSE06 single point with band energies (76 atoms, 12 k-points, bands at 8 k-points): 58 s on 32 vCPUs (Intel Xeon).", "r²SCAN single point, 2 runs (76 atoms): 6 s (18 k-points) and 39 s (60 k-points) on 16 vCPUs.", "r²SCAN single point with band energies, 3 runs (76 atoms, 18 k-points): from 16 s (bands at 65 k-points) to 27 s (bands at 38 k-points) on 16 vCPUs, summing to 61 s.", "r²SCAN+SOC single point with band energies (76 atoms, 18 k-points, with a search for the band edges over many further k-points): 53 s on 16 vCPUs (Intel Xeon).", "Together these used 73 vCPU-minutes.", "Of these, the runs added for a study of the band edges with spin–orbit coupling (methods run: r²SCAN, r²SCAN+SOC) used 42 vCPU-minutes.", "A calculation may also rest on runs that weren't added for it."]}}